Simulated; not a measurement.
{"formula": "Np(BF4)3", "space_group": "P6_3/m", "property": "band gap", "method": {"name": "HSE06, without phonons or spin–orbit coupling", "program": "dft", "known_error": "We have no test on such magnets, and in our tests on four magnetic dioxides of actinides HSE06 missed the measured gap by 0.3 eV on average."}, "notes": ["Whether the gap is direct is judged in the zone of the magnetic cell, which is twice as large as the crystal's primitive cell and folds its bands.", "Spin–orbit coupling, which is left out, splits a partly filled f shell, and may change this gap markedly.", "The remaining notes are on the crystal's structure and ground state.", "A partly filled 5f shell has several states in r²SCAN, and a calculation can end in one that is up to 0.1 eV per atom above the lowest, with another gap and another ranking of the magnetic orders.", "The ground state's moments on neptunium are the spins alone, without the orbital moments that spin–orbit coupling brings. The real moments on neptunium, and their order, may be quite different, or they may vanish.", "r²SCAN puts the filled 5f levels of neptunium too high and the empty ones too low, so the real gap may be much wider than r²SCAN's, as it was by 1.5 to 2 eV in our tests of three dioxides.", "r²SCAN can choose the wrong magnetic order, or give one to a crystal that really has none."], "caution": "The crystal's structure or ground state is in some doubt; see the notes after the results.", "structure": {"cell": {"a": 9.046, "c": 5.868}, "sites": [["Np", "2c", "1/3", "2/3", 0.25], ["B", "6h", 0.3843, 0.093, 0.25], ["F", "6h", 0.0246, 0.4716, 0.25], ["F", "6h", 0.2146, 0.0132, 0.25], ["F", "12i", 0.2001, 0.743, 0.5554]], "relaxed_in": "r²SCAN", "starting_structure": "a calculated one from the Alexandria database"}, "values": {"band_gap_eV": 4.25, "gap_type": "direct", "least_direct_gap_eV": 4.25, "band_gap_with_spin_orbit_eV": null}, "ground_state": {"method": "r²SCAN", "program": "dft", "energy_above_hull_meV_per_atom": 0, "band_gap_eV": 2.19, "band_gap_with_spin_orbit_eV": 1.96, "magnetic_order": "antiferromagnetic"}, "notes_on_the_results": {"notes": ["HSE06 with spin–orbit coupling isn't set up here for magnets. The change that the coupling makes in r²SCAN would leave a gap of 4.02 eV, but what it does to this partly filled shell there needn't hold in HSE06.", "The remaining notes are on the crystal's structure and ground state.", "In its magnetic order, a distortion shifts atoms by up to 0.02 Å, which is averaged out in the structure that is given.", "The ground state's band edges weren't searched for again with spin–orbit coupling, so its gap with that may be too wide."]}, "run_times": {"this_property": ["HSE06 single point with band energies, 2 runs (64 atoms, 12 k-points, bands at 3 k-points, spin-polarised): 15 to 18 min each on 32 vCPUs (Intel Xeon).", "PBEsol+U single point, 2 runs (64 atoms, 3 k-points, spin-polarised): 30 to 98 s each on 4 vCPUs (Intel Xeon).", "PBEsol+U single point (64 atoms, 3 k-points, spin-polarised): 77 s on 16 vCPUs (Intel Xeon).", "PBEsol+U search for the lowest filling of the orbitals (64 atoms, 3 k-points, spin-polarised, light settings): 6.0 min on 4 vCPUs (Intel Xeon).", "Together these used 18 vCPU-hours."]}}